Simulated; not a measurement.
{"formula": "Sr3NiInO6", "space_group": "P2_1/c", "property": "relaxed structure and formation energy", "method": {"name": "r²SCAN+U (U = 2.4 eV on Ni)", "program": "dft", "known_error": "On oxides and halides with a U in our tests, it missed measured formation enthalpies by 0.03 eV per atom and volumes by 1% on average. Its competing phases and elements may have used any of our builds. Put on one zero, their energies agreed within 0.13 meV per atom in nine of ten, but about one magnetic run in fifty ended in another state."}, "notes": ["A learned potential took the relaxation's first steps, and DFT finished it. No distortion of lower symmetry was looked for, except any that an order of spins or orbitals brings, so the crystal may be unstable against one.", "The hull is built from a list of measured and predicted phases of these elements, in the same method. Most of those were relaxed by a learned potential and then loosely by DFT, which in a few left the potential's cell as it was.", "The energies of the metals with a U, and of O₂, F₂ and Cl₂, each have a shift that is fitted to measured formation enthalpies.", "A label such as Sr1 counts that element's sites, in the structure's order.", "The relaxed crystal is itself among the listed phases, one from the Materials Project.", "In our tests on oxides, the gap in r²SCAN with a U missed measured ones by 0.5 eV on average, and was about as often too wide as too narrow.", "r²SCAN+U can choose the wrong magnetic order, or give one to a crystal that really has none."], "caution": "Some of these results are doubtful; see the notes after them.", "structure": {"cell": {"a": 9.358, "b": 9.65, "c": 6.618, "beta": 93.52}, "sites": [["Sr", "4e", 0.0578, 0.1857, 0.6157], ["Sr", "4e", 0.2555, 0.6291, 0.2596], ["Sr", "4e", 0.4266, 0.1859, 0.8765], ["Ni", "2a", 0, 0, 0], ["Ni", "2d", 0.5, 0, 0.5], ["In", "4e", 0.2482, 0.5022, 0.755], ["O", "4e", 0.0184, 0.0624, 0.2761], ["O", "4e", 0.1341, 0.6698, 0.6018], ["O", "4e", 0.1796, 0.0965, 0.963], ["O", "4e", 0.2999, 0.0996, 0.5401], ["O", "4e", 0.3902, 0.6596, 0.9198], ["O", "4e", 0.4719, 0.0625, 0.2157]], "relaxed_in": "r²SCAN+U (U = 2.4 eV on Ni)", "before_relaxation": {"source": "a calculated one from the Alexandria database", "space_group": "P2_1/c", "cell": {"a": 9.451, "b": 9.744, "c": 6.697, "beta": 93.37}, "sites": [["Sr", "4e", 0.0582, 0.1851, 0.6151], ["Sr", "4e", 0.2553, 0.6298, 0.2592], ["Sr", "4e", 0.4267, 0.1857, 0.8766], ["Ni", "2a", 0, 0, 0], ["Ni", "2d", 0.5, 0, 0.5], ["In", "4e", 0.2486, 0.502, 0.7543], ["O", "4e", 0.0181, 0.063, 0.2765], ["O", "4e", 0.1343, 0.6701, 0.6013], ["O", "4e", 0.1795, 0.0975, 0.9617], ["O", "4e", 0.3003, 0.0992, 0.5406], ["O", "4e", 0.3909, 0.6602, 0.9203], ["O", "4e", 0.4722, 0.063, 0.2134]]}}, "values": {"formation_energy_eV_per_atom": -2.41, "energy_above_hull_meV_per_atom": 0, "band_gap_eV": 0.9, "gap_is_direct": false, "least_direct_gap_eV": 0.96, "density_g_per_cm3": 5.93, "volume_Å3_per_atom": 13.56, "magnetic_order": "ferromagnetic", "kind_of_order_is_decided_in_this_method": false, "net_moment_μB_per_formula_unit": 1.0, "dimensions_of_bonding": 3, "is_polar": false, "nearest_neighbours_Å": {"Ni–O": 1.91, "In–O": 2.15, "Sr–O": 2.45}, "neighbours": {"Sr1, Sr2 and Sr3": "8 O at 2.45 to 2.70 Å", "Ni1 and Ni2": "6 O at 1.91 to 2.15 Å [NiO₆ octahedron, uneven bonds, angles 85 to 95°]", "In": "6 O at 2.15 to 2.25 Å [distorted InO₆ trigonal prism]", "O1, O2, O3, O4 and O6": "1 Ni at 1.92 to 2.15 Å, 1 In at 2.15 to 2.25 Å (Ni–O–In 81 to 84°) and 4 Sr at 2.45 to 2.70 Å", "O5": "1 Ni at 1.91 Å, 1 In at 2.25 Å (Ni–O–In 83°) and 4 Sr (2 at 2.59, 1 at 2.66 and 1 at 2.69 Å)"}, "shortest_distances_of_other_pairs_Å": {"Ni–In": 2.78, "Sr–Ni": 3.17, "Sr–Sr": 3.5, "Sr–In": 3.5}, "lowest_mixture_of_other_formulas": [{"formula": "Sr3Ni2O6", "space_group": "R-3c", "share_of_atoms": 0.5, "formation_energy_eV_per_atom": -2.205, "structure_is_by_analogy": true}, {"formula": "SrIn2O4", "space_group": "Pnma", "share_of_atoms": 0.318, "formation_energy_eV_per_atom": -2.327, "structure_is_from": "the Materials Project"}, {"formula": "SrO", "space_group": "Fm-3m", "share_of_atoms": 0.182, "formation_energy_eV_per_atom": -3.05, "structure_is_from": "the Materials Project"}], "energy_above_that_mixture_meV_per_atom": -13}, "notes_on_the_results": {"notes": ["Through its 8 O, each Sr shares faces with 4 Sr and 2 Ni, edges with 4 Sr and 3 In, and corners with 4 Sr, 2 Ni and 2 In. Through its 6 O, each Ni shares faces with 6 Sr and 2 In, and corners with 6 Sr. Through its 6 O, In shares faces with 2 Ni, edges with 9 Sr, and corners with 6 Sr.", "The formation energy is relative to fcc Sr (ferromagnetic in r²SCAN, unlike the real metal; the moments lower that metal by about 8 meV per Sr atom), Ni's fitted energy, tetragonal In and O₂'s fitted energy.", "Another structure of this formula, one from the Materials Project in space group R-3c, lies 17 meV per atom above the crystal.", "The magnetic order is undecided, since the lowest states are too close to rank with confidence.", "The gap depends on the order: in r²SCAN+U and on the same k-points, another state, with opposed spins and no net moment, has a gap that is 0.07 eV wider.", "Occupations of the d shells' natural orbitals, out of 1 for each spin, with U = 2.4 eV on Ni: Ni1, majority 1.00 × 3, 0.99, 0.62 and minority 1.00 × 2, 0.99, 0.36, 0.25; Ni2, majority 1.00 × 3, 0.99, 0.62 and minority 1.00 × 2, 0.99, 0.36, 0.25.", "The electrons with a U may settle in several states, and this is the lowest that a search found in this cell.", "The band gap is indirect, from a point near k = (0.05, 0, −0.45) to Γ. Both edges of the gap belong to the majority spin. The least direct gap within one spin lies at Γ. Here k is in the reciprocal axes of the conventional cell."]}, "run_times": {"relaxation_and_ground_state": ["The learned potential PET-OMat, first guess at the structure, which DFT may not use (44 atoms): 8 s on 4 vCPUs (Intel Xeon).", "r²SCAN+U single point, 30 runs: from 12 s (44 atoms, 12 k-points, spin-polarised, light settings) to 3.8 min (44 atoms, 64 k-points, spin-polarised) on 16 vCPUs, summing to 33 min.", "r²SCAN+U search for the lowest filling of the orbitals, 3 runs (44 atoms, 6 k-points, spin-polarised, light settings): 69 s to 3.9 min each on 4 vCPUs (Intel Xeon), summing to 7.1 min.", "r²SCAN+U relaxation, 5 runs (spin-polarised): from 48 s (44 atoms, 72 k-points, 2 steps) to 3.2 min (44 atoms, 64 k-points, 2 steps) on 16 vCPUs, summing to 9.8 min.", "r²SCAN+U single point with band energies, 3 runs (44 atoms, 64 k-points, spin-polarised): from 38 s (bands at 10 k-points) to 2.1 min (bands at 11 k-points) on 16 vCPUs, summing to 3.9 min.", "Together these used 13 vCPU-hours."]}}